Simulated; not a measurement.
{"formula": "CaMgPtGa2", "space_group": "Imm2", "property": "optical response and colour of a metal", "method": {"name": "r²SCAN", "program": "dft", "known_error": "In our tests on 21 metals, its reflectance near 633 nm missed the measured one by 4 percentage points in the median, but by 19 to 28 in copper, TiN and AuAl₂, and in an earlier test by 38 in VN."}, "notes": ["The spectrum is that of independent particles, without local fields or spin–orbit coupling. The free electrons' damping isn't calculated, but taken as 0.1 eV. The transitions between bands are smeared by 0.1 eV, and their lifetimes, which would smooth peaks and dips, are left out.", "A reflectance is a flat surface's at normal incidence, and the colour is that of its mirror reflection in daylight. They and ε are means over polarisations. The film is free-standing and has that mean ε, and the sunlight is AM1.5G. The sphere is far smaller than the wavelength, and a value for a range is a mean over photon energy.", "The lowest plasmon is taken as the first energy at which ε₁ rises through zero with an ε₂ under 2, or under 5 if that zero is sharp. The strongest peak of energy loss can lie far higher. Over 8 eV ε₁ often grazes zero, so the plasmon can be many eV wide, and another zero could have counted. Its energy hasn't been tested against measurement."], "values": {"unscreened_plasma_energy_of_free_electrons_eV": 5.82, "least_unscreened_plasma_energy_over_polarisations_eV": 5.14, "polarisation_of_plasmon_and_onset": "along c", "lowest_plasmon_eV": 12.35, "interband_onset_eV": null, "reflectance_percent": {"450 nm": 54, "550 nm": 62, "633 nm": 64, "650 nm": 63}, "permittivity_at_633_nm": {"ε1": -8.4, "ε2": 16}, "interband_ε2": {"0.5 eV": 62, "0.75 eV": 30, "1 eV": 19, "1.25 eV": 20, "1.5 eV": 21, "2 eV": 15, "3 eV": 8.7, "5 eV": 5.2}, "plasmonic_quality_−ε1/ε2_at_633_nm": 0.51, "colour_CIELAB": {"L*": 83, "a*": -2, "b*": 6, "C*": 6}, "sunlight_absorbed_by_an_opaque_piece_percent": 33, "daylight_through_a_10_nm_film_percent": 28, "width_of_hyperbolic_range_eV": 0.0, "absorption_of_a_small_sphere_in_water_um2_per_um3": {"400 to 700 nm": 21, "700 to 1350 nm": 5.5}, "mean_interband_ε2_from_800_to_2500_nm": 27}, "structure": {"cell": {"a": 4.222, "b": 4.185, "c": 11.391}, "sites": [["Ca", "2a", 0, 0, 0], ["Mg", "2b", 0, 0.5, 0.2421], ["Pt", "2a", 0, 0, 0.6089], ["Ga", "2a", 0, 0, 0.3931], ["Ga", "2b", 0, 0.5, 0.7438]], "relaxed_in": "r²SCAN", "starting_structure": "a calculated one from the Alexandria database"}, "ground_state": {"method": "r²SCAN", "program": "dft", "energy_above_hull_meV_per_atom": 73, "magnetic_order": "none"}, "notes_on_the_results": {"notes": ["The free electrons' plasma energy is 5.82 eV (5.1 along a, 5.9 along b and 6.4 along c). The plasmon is given for light polarised along c, where the crystal conducts best. With the transitions between bands, the lowest plasmon lies at 12.35 eV, where that polarisation's ε₁ rises through zero and ε₂, with the free electrons' part, is 0.75.", "For light polarised along c, the ε₂ of the transitions between bands is already over 1 at 0.3 eV, the lowest energy that is looked at, so no onset is given. A clear window, in which it stays under 1 just above the plasmon, is looked for only where the plasmon lies under 5 eV.", "At 633 nm, by axis, ε is −1.1 + 20i along a, −8.6 + 13i along b and −15 + 16i along c. Depending on the polarisation, it reflects 55% along a, 63% along b and 73% along c, a contrast of 18 points.", "The absorption of a small sphere of it in water has no strong, clear peak between 0.5 and 5 eV, but rises to 96 μm² per μm³ by 5 eV. The sphere's plasmon needs ε₁ near −3.5 and a small ε₂.", "From 1.30 eV to 1.45 eV, ε₁ is negative for one polarisation and positive for another, and that is the widest of several such stretches. But to count as hyperbolic it has to be larger in size than ε₂ in both, and no such range is 0.05 eV wide. Within that stretch it comes nearest at 1.36 eV, where ε is 0.91 + 21i along a, −11 + 22i along b and −25 + 25i along c."]}, "run_times": {"this_property": ["r²SCAN single point with independent-particle optics (5 atoms, 576 k-points, 74 bands, k·p interpolation between the k-points): 78 s on 4 vCPUs (AMD EPYC)."]}}